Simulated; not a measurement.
{"formula": "Ti3W2O12", "space_group": "Pbcn", "property": "electric field gradients and quadrupole couplings", "method": {"name": "r²SCAN", "program": "dft", "known_error": "In our tests on 74 crystals, 83 quadrupole couplings of various elements lay typically 10% from the measured ones, and within 25% four times in five, though small ones can be far off."}, "notes": ["The gradients are for atoms at rest. Vzz is the tensor's principal value of largest size. A coupling is the size of eQVzz/h, for the isotope's tabulated quadrupole moment Q (Stone, IAEA, INDC(NDS)-0833, 2021). A site's number counts its element's sites in the structure's order.", "Spin–orbit coupling is left out, which can move the gradients at and beside W. In our tests it moved some heavy elements' by next to nothing, and Bi's in Bi₂Se₃ by over half.", "We haven't compared a gradient at W with measurement, so the known error doesn't cover it.", "The remaining notes are on the crystal's structure and ground state.", "The gap in r²SCAN is typically 20 to 30% too narrow, by our tests."], "caution": "Some of these results are doubtful; see the notes after them.", "structure": {"cell": {"a": 12.956, "b": 9.249, "c": 9.326}, "sites": [["Ti", "4c", 0, 0.025, 0.25], ["Ti", "8d", 0.1411, 0.3925, 0.615], ["W", "8d", 0.1208, 0.2481, 0.9677], ["O", "8d", 0.0219, 0.3146, 0.5668], ["O", "8d", 0.0676, 0.1383, 0.1222], ["O", "8d", 0.0915, 0.0895, 0.8415], ["O", "8d", 0.1373, 0.4132, 0.0842], ["O", "8d", 0.1628, 0.3559, 0.8034], ["O", "8d", 0.2459, 0.3146, 0.5052]], "relaxed_in": "r²SCAN", "starting_structure": "a calculated one from the Alexandria database"}, "values": {"sites": {"Ti1": {"Vzz_1e21_V_per_m2": 0.67, "asymmetry": 0.89, "Vzz_axis": "at 42° to its shortest bond (to O)", "isotope": "49Ti", "quadrupole_coupling_size_MHz": 3.99, "highest_NQR_line_MHz": 0.784}, "Ti2": {"Vzz_1e21_V_per_m2": -1.07, "asymmetry": 0.9, "Vzz_axis": "at 33° to its shortest bond (to O)", "isotope": "49Ti", "quadrupole_coupling_size_MHz": 6.4, "highest_NQR_line_MHz": 1.25}, "W": {"Vzz_1e21_V_per_m2": 5.04, "asymmetry": 0.34}, "O1": {"Vzz_1e21_V_per_m2": 3.1, "asymmetry": 0.2, "isotope": "17O", "quadrupole_coupling_size_MHz": 1.92, "highest_NQR_line_MHz": 0.571}, "O2": {"Vzz_1e21_V_per_m2": 2.65, "asymmetry": 0.12, "isotope": "17O", "quadrupole_coupling_size_MHz": 1.64, "highest_NQR_line_MHz": 0.491}, "O3": {"Vzz_1e21_V_per_m2": 2.6, "asymmetry": 0.44, "isotope": "17O", "quadrupole_coupling_size_MHz": 1.61, "highest_NQR_line_MHz": 0.465}, "O4": {"Vzz_1e21_V_per_m2": 2.39, "asymmetry": 0.39, "isotope": "17O", "quadrupole_coupling_size_MHz": 1.48, "highest_NQR_line_MHz": 0.431}, "O5": {"Vzz_1e21_V_per_m2": 2.23, "asymmetry": 0.41, "isotope": "17O", "quadrupole_coupling_size_MHz": 1.38, "highest_NQR_line_MHz": 0.401}, "O6": {"Vzz_1e21_V_per_m2": 2.15, "asymmetry": 0.2, "isotope": "17O", "quadrupole_coupling_size_MHz": 1.33, "highest_NQR_line_MHz": 0.396}}}, "ground_state": {"method": "r²SCAN", "program": "dft", "energy_above_hull_meV_per_atom": 106, "magnetic_order": "none"}, "notes_on_the_results": {"notes": ["Where the asymmetry is near 1, Vzz's sign and axis say little."]}, "run_times": {"this_property": ["r²SCAN single point with electric field gradients (68 atoms, 36 k-points): 41 s on 16 vCPUs (AMD EPYC)."]}}